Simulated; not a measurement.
{"formula": "Mg3Al14O24", "space_group": "Cm", "property": "point defect", "of": {"defect": "Pr on Mg's site", "site": ["Mg", "2a", 0, 0, 0]}, "method": {"name": "HSE06 supercell at one k-point, with the atoms held where r²SCAN left them after a search in PBEsol, and corrected for its size, with the 4f electrons of Pr held in the core, as many as Pr³⁺ has", "program": "VASP 6.6.1, with our DFT code for the band gap and the permittivities, and pydefect 0.10.1 for the correction", "known_error": "This sort of defect wasn't checked systematically, but donors' levels deeper than 0.1 eV were 0.3 eV from measured ones on average, and anion vacancies' 0.5 eV; any level at which the 4f shell of Pr gains or loses an electron is missing, and so is any charge that needs one."}, "notes": ["Only the nearest neighbours are listed, so longer bonds may be left out.", "The remaining notes are on the crystal's structure and ground state.", "The gap in r²SCAN is typically 20 to 30% too narrow, by our tests."], "caution": "Some of these results are doubtful; see the notes after them.", "structure": {"cell": {"a": 18.573, "b": 5.679, "c": 8.019, "beta": 114.62}, "sites": [["Mg", "2a", 0, 0, 0], ["Mg", "2a", 0.1724, 0, 0.4174], ["Mg", "2a", 0.5067, 0, 0.755], ["Al", "2a", 0.0913, 0, 0.7106], ["Al", "2a", 0.3333, 0, 0.3383], ["Al", "2a", 0.4166, 0, 0.0467], ["Al", "2a", 0.588, 0, 0.2076], ["Al", "2a", 0.668, 0, 0.672], ["Al", "2a", 0.752, 0, 0.3736], ["Al", "2a", 0.8396, 0, 0.0851], ["Al", "2a", 0.9195, 0, 0.5448], ["Al", "4b", 0.004, 0.2481, 0.3804], ["Al", "4b", 0.1732, 0.2453, 0.0374], ["Al", "4b", 0.3337, 0.242, 0.7231], ["O", "2a", 0.0773, 0, 0.462], ["O", "2a", 0.0963, 0, 0.953], ["O", "2a", 0.2467, 0, 0.1356], ["O", "2a", 0.2669, 0, 0.6333], ["O", "2a", 0.4134, 0, 0.8079], ["O", "2a", 0.4235, 0, 0.2989], ["O", "2a", 0.5816, 0, 0.4526], ["O", "2a", 0.5979, 0, 0.9872], ["O", "2a", 0.7517, 0, 0.1263], ["O", "2a", 0.7557, 0, 0.6238], ["O", "2a", 0.9064, 0, 0.7604], ["O", "2a", 0.9242, 0, 0.3048], ["O", "4b", 0.0005, 0.2216, 0.608], ["O", "4b", 0.0052, 0.2798, 0.151], ["O", "4b", 0.1614, 0.2519, 0.7937], ["O", "4b", 0.1711, 0.2807, 0.279], ["O", "4b", 0.3358, 0.2706, 0.4615], ["O", "4b", 0.3471, 0.2528, 0.9654]], "relaxed_in": "r²SCAN", "starting_structure": "a calculated one from the Materials Project"}, "values": {"host_band_gap_eV": 6.43, "stable_charges": [1, 0], "further_charges_may_be_stable": true, "transition_levels": [{"charges": "+1/0", "above_valence_band_eV": null, "below_conduction_band_eV": null}]}, "ground_state": {"method": "r²SCAN", "program": "our DFT code", "energy_above_hull_meV_per_atom": 21, "magnetic_order": "none"}, "notes_on_the_results": {"notes": ["Charges from +1 to −1 were calculated, in a supercell of 82 atoms whose images lie 9.7 Å apart. There, at one mean-value k-point, away from Γ, VASP relaxed 13 defect structures with PBEsol, and then, with r²SCAN, the best at each charge that the defect held. A relaxation stops, often at its first step in the second functional, once it is predicted to gain under 4 meV more in the first or 8 meV in the second, and that gain is counted. One that runs out of steps may have up to 50 meV left. The size correction (after Kumagai and Oba) uses a static permittivity of 8.1 to 8.6 by axis. Of three sites it is on the one that is lowest at a charge of +1, by 0.58 and 0.61 eV in PBEsol. Its other charges were started only there, and on another site its levels may differ.", "VASP then ran HSE06 on three of the defect's structures and on the perfect cell, with the atoms held. Those are the states that were stable in r²SCAN or might become so, and the hybrid hasn't tested any other charge. The valence-band top is the perfect cell's highest level, moved by r²SCAN's step from its k-point to the true top, and the gap of 6.4 eV is HSE06's by our DFT code.", "As the Fermi level rises through the gap, the defect's charge goes from +1 to 0. (+1/0) isn't settled: at a charge of 0, the search for a trapped electron found only one that has at most a quarter of its orbital on any one atom, and whose depth this method can't give. Such a carrier can still be a small polaron that one atom shares with its neighbours. By r²SCAN or r²SCAN+rVV10, with the self-interaction taken out, most that we examined had over two thirds of their orbital on seven atoms. Whatever that state's energy, the charges +1 and −1 cross 6.42 eV above the valence-band top and 0.01 eV below the conduction-band bottom, so the donor level is at least that deep. It isn't known whether the defect can turn negative.", "Counting from the valence-band top, the study from r²SCAN's energies, in the same gap, has (+1/0) not settled.", "At a charge of +1, it has 4 O at 2.17 to 2.22 Å, where Mg had 4 O at 1.98 Å.", "At a charge of 0, HSE06 leaves a force of 0.9 eV/Å, net of any in the perfect cell, on an atom of a localised state that misses being stable by 0.20 eV, so that state might gain up to some tenths of an eV by relaxing.", "The 4f electrons of Pr are held in the core, so any band edge, level or trapping that they would bring is left out. At a charge of −1 the extra electrons spread widely from each of the search's usual starting structures that settled in PBEsol, whose conduction band lies too low. So four distorted starting structures were relaxed again at a k-point where that band lies 0.71 eV higher. The lowest structure that kept those electrons localised was relaxed in r²SCAN at the usual k-point, and kept them there too.", "These further numbers aren't settled. By HSE06's own states, at +1, 0 and −1, (+1/0) lies 0.12 eV inside the conduction band.", "HSE06 often makes so wide a gap too narrow, by a few tenths of an eV or, in the widest, by over 2 eV, so levels may lie further from one edge or both than is given, and one just inside the true gap may be missed."]}, "run_times": {"this_property": ["Our DFT code, r²SCAN single point (41 atoms, 24 k-points): 41 s on 4 vCPUs (Intel Xeon).", "Our DFT code, HSE06 single point (41 atoms, 16 k-points): 83 s on 16 vCPUs (AMD EPYC).", "Our DFT code, r²SCAN single point with band energies (41 atoms, 48 k-points, bands at 4 k-points): 14 s on 16 vCPUs (AMD EPYC).", "Our DFT code, r²SCAN DFPT Γ-point phonons, permittivity and Born charges with their ground state (41 atoms, 24 k-points, further k-points of its own for the field's response): 1.9 min on 16 vCPUs (AMD EPYC).", "pydefect, finite-size charge corrections, 20 runs: 2 to 3 s each on 4 vCPUs (AMD EPYC), summing to 43 s.", "Its runs, timed or not, include those on the perfect crystal, and the semilocal search for the defect's structures."]}}